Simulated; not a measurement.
{"formula": "Sb2SiTe4", "space_group": "R-3m", "property": "Mössbauer parameters", "of": {"nucleus": "121Sb"}, "method": {"name": "r²SCAN+rVV10", "program": "dft", "known_error": "These runs use's own PAW data, which differ from the ground state's."}, "notes": ["The parameters are for atoms at rest. Velocities are for the γ ray of 37.13 keV. The coupling is eQVzz, for the ground level's tabulated quadrupole moment Q of −543 mb (Stone, IAEA, INDC(NDS)-0833, 2021).", "Spin–orbit coupling is left out, which can move the gradients at and beside Sb and Te. In our tests it moved some heavy elements' by next to nothing, and Bi's in Bi₂Se₃ by over half.", "The remaining notes are on the crystal's structure and ground state.", "Without spin–orbit coupling, a narrow gap in r²SCAN+rVV10 of a compound of Sb, Te, Hg or Tl can be too wide as well as too narrow.", "With spin–orbit coupling a gap in r²SCAN+rVV10 is usually too narrow, so it needn't be nearer the real one than the gap without."], "values": {"sites": {"Sb": {"isomer_shift_mm_per_s": -5.87, "quadrupole_coupling_mm_per_s": -0.44, "Vzz_1e21_V_per_m2": 1.01, "asymmetry": 0, "Vzz_axis": "along c"}}}, "structure": {"cell": {"a": 4.22, "c": 41.272}, "sites": [["Sb", "6c", 0, 0, 0.4215], ["Si", "3a", 0, 0, 0], ["Te", "6c", 0, 0, 0.13], ["Te", "6c", 0, 0, 0.2947]], "relaxed_in": "r²SCAN+rVV10", "starting_structure": "a calculated one from the Alexandria database"}, "ground_state": {"method": "r²SCAN+rVV10", "program": "dft", "energy_above_hull_meV_per_atom": 110, "magnetic_order": "none"}, "notes_on_the_results": {"notes": ["By Löwdin's projections in the DFT code, Sb's valence shell holds 1.92 s and 2.79 p electrons, of which the p orbital along the axis of Vzz holds 0.92 electrons, and the two across it 0.93 each on average. These counts move charge from anions to cations, so they compare only between sites with like neighbours, and to about 0.03 electron. In our tests an imbalance of under 0.2 electron followed the gradient poorly. In a few test crystals an s electron was worth about −19 mm/s of shift, and a p electron +1.", "The isomer shift is against InSb, from the density at the nucleus by a straight line that is fitted to the measured shifts of 16 sites. How well it ranks similar crystals hasn't been tested."]}, "run_times": {"this_property": ["r²SCAN+rVV10 single point with electric field gradients (7 atoms, 2,000 k-points): 1.9 min on 4 vCPUs (Intel Xeon).", "r²SCAN+rVV10 single point with electric field gradients on a coarser k-mesh as a check (7 atoms, 1,024 k-points): 27 s on 4 vCPUs (Intel Xeon).", "r²SCAN+rVV10 single point (7 atoms, 196 k-points): 15 s on 4 vCPUs (AMD EPYC).", "Together these used 11 vCPU-minutes."]}}